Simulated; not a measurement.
{"formula": "Cu2Sb", "space_group": "P4/nmm", "property": "Seebeck coefficient against doping and temperature", "of": {"carriers": "electrons"}, "method": {"name": "Boltzmann equation at a constant relaxation time, on HSE06's bands with spin–orbit coupling, as our own script fitted them to its levels and r²SCAN's", "program": "The DFT code and BoltzTraP2 26.3.1", "known_error": "In our tests on five undoped semimetals at 300 K, it had the wrong sign in two, and missed the measured coefficients by 8 to 79 μV/K, while it gave another, Fe₂VAl, a false gap of about 1 eV. In later tests with the DFT code on ScAs and WSi₂, whose bands overlap by over 1 eV, it had the right signs, and missed their small coefficients by up to 7 μV/K. Our only test on a doped crystal whose bands overlap by over 0.1 eV in r²SCAN was Cu₃SbSe₄, which is really a semiconductor, and there it missed measured coefficients by up to 370 μV/K."}, "notes": ["Each mass is that of one parabolic band with as many electrons and the same conductivity or Seebeck coefficient. Those are of the electrons alone, and count the undoped crystal's own among them.", "The values without an axis are for grains of all orientations side by side.", "While one sign of carrier conducts, the coefficient depends on how the relaxation time changes with energy, and not on its length. The second set of values has scattering in proportion to the density of states, which in doped crystals missed measurements by more, nearly always falling short, and sometimes had the wrong sign. Among undoped semimetals it had the measured sign in CoSi, NbP, NbAs, TaAs and ScAs, but on r²SCAN's bands not in Fe₂VAl.", "Doping only moves the Fermi level in the static crystal's bands, which is crude at 10²¹ per cm³. Phonon drag and polarons are left out, and whether the crystal can be so doped or so heated isn't calculated."], "caution": "Some of these results are doubtful; see the notes after them.", "values": {"seebeck_coefficient_microvolt_per_K": null}, "structure": {"origin_choice": 2, "cell": {"a": 3.999, "c": 6.057}, "sites": [["Cu", "2a", 0.75, 0.25, 0], ["Cu", "2c", 0.25, 0.25, 0.2654], ["Sb", "2c", 0.25, 0.25, 0.7016]], "relaxed_in": "r²SCAN", "starting_structure": "a measured one from the Crystallography Open Database"}, "ground_state": {"method": "r²SCAN", "program": "dft", "energy_above_hull_meV_per_atom": 31, "magnetic_order": "none"}, "notes_on_the_results": {"notes": ["The fit to HSE06's levels misses by more than our check allows. So the figures are only a guide, and aren't counted as this crystal's values.", "The bands are r²SCAN's, corrected by a fit to HSE06's own levels at 66 k-points. Near the edges the fit misses a point that is left out of it by about 68 meV, on average.", "The bands have an overlap of 4.62 eV, against an overlap of 3.85 eV in r²SCAN with spin–orbit coupling. A narrow gap or an overlap can change much with the method, and these results with it.", "Within 0.3 eV of their bottom, the conduction bands have minima at M (one valley). Near the conduction band's bottom the fit misses one of HSE06's own levels by 37 meV, so a valley there may be only the fit's, and the electrons' masses and coefficients may be well off. Valleys with a barrier of under 15 meV between them count as one.", "BoltzTraP2 interpolated the bands from 792 k-points that symmetry leaves distinct, and misses further points in and around the overlap by about 9 meV.", "If the real crystal has a gap, even HSE06 may leave it too narrow or closed, since the structure was relaxed without one, which can move the bonds that set it.", "The undoped crystal's own electrons and holes change the coefficient by 10 μV/K or more up to 10²¹ per cm³ at 300 K, up to 10²¹ at 600 K and up to 10²¹ at 900 K, and the second set's often at heavier doping and lower temperature too. Those values, of which some even have their sign reversed, hang on the overlap, and on giving electrons and holes the same relaxation time.", "The undoped values hang on the overlap, and the coefficient above all on the assumption that electrons and holes have the same relaxation time.", "No doping that was calculated gives the coefficient the carriers' own sign, so they have no power factor."]}, "run_times": {"this_property": ["r²SCAN+SOC single point with band energies, 11 runs (6 atoms, 512 k-points): from 11 s (bands at 124 k-points) to 22 s (bands at 125 k-points) on 16 vCPUs (AMD EPYC), summing to 3.0 min.", "Gaussian-process model of a hybrid's correction to the bands, 5 runs: 1 to 2 s each on 4 vCPUs (AMD EPYC), summing to 8 s.", "HSE06+SOC single point with band energies, 4 runs (6 atoms, 75 k-points, light settings): from 5.1 min (bands at 12 k-points) to 8.0 min (bands at 18 k-points) on 16 vCPUs (AMD EPYC), summing to 25 min.", "BoltzTraP2, band interpolation and Boltzmann transport (6 atoms, 25 bands, 792 irreducible k-points): 46 s on 4 vCPUs (AMD EPYC).", "BoltzTraP2, band interpolation and search for valleys (6 atoms, 25 bands, 792 irreducible k-points): 29 s on 4 vCPUs (AMD EPYC).", "Together these used 7.6 vCPU-hours."]}}